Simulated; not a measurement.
{"formula": "LiCa3OsO6", "space_group": "R-3c", "property": "relaxed structure and ground state", "method": {"name": "vdW-DF-cx", "program": "VASP 6.6.1", "in_general": "The crystal is relaxed with density functional theory in VASP, a plane-wave PAW code, using vdW-DF-cx, a nonlocal van der Waals functional, with spin. DFT starts from a learned potential's guess (PET-MAD or PET-OMat) where that lies near the starting structure, and from the starting structure too where the guess goes far. A few collinear magnetic orders are tried wherever a moment survives, and the relaxation keeps the starting symmetry unless such an order lowers it. All this is at 0 K, for perfectly ordered crystals, without zero-point energy, spin–orbit coupling or a Hubbard U. VASP gives the energies, forces and stresses, and our own optimiser moves the atoms and the cell, with the stress corrected for the finite cutoff."}, "structure": {"cell": {"a": 9.203, "c": 10.723}, "sites": [["Li", "6a", 0, 0, 0.25], ["Ca", "18e", 0.3569, 0, 0.25], ["Os", "6b", 0, 0, 0], ["O", "36f", 0.0271, 0.185, 0.3928]], "relaxed_in": "vdW-DF-cx", "starting_structure": "a measured one from the Crystallography Open Database", "before_relaxation": {"space_group": "R-3c", "cell": {"a": 9.274, "c": 10.78}, "sites": [["Li", "6a", 0, 0, 0.25], ["Ca", "18e", 0.3543, 0, 0.25], ["Os", "6b", 0, 0, 0], ["O", "36f", 0.0277, 0.1835, 0.3943]]}}, "values": {"volume_Å3_per_atom": 11.92, "density_g_per_cm3": 5.24, "formation_energy_eV_per_atom": -2.418, "band_gap_eV": 0.7, "least_direct_gap_eV": 0.7, "magnetic_order": "antiferromagnetic", "net_spin_moment_μB_per_formula_unit": 0.0, "largest_atomic_spin_moment_μB": 1.18}, "measured": ["Measured at 290 K: a = 9.274 Å and c = 10.780 Å (Shi et al., Journal of the American Chemical Society, 2010; COD 4102563). The relaxed volume is 2.0% smaller. In the measured cell, the relaxed fractional coordinates put every atom within 0.03 Å of its measured place."], "notes_on_the_results": {"notes": ["Relaxed LiCa₃OsO₆: space group R-3c, 22 atoms in the primitive cell, 11.92 Å³ per atom, 5.24 g/cm³", "Neighbours: Li has 6 O at 2.21 Å [distorted LiO₆ trigonal prism]. Ca has 8 O (2 at 2.30, 4 at 2.47 and 2 at 2.70 Å). Os has 6 O at 1.96 Å [OsO₆ octahedron]. O has 1 Os at 1.96 Å, 1 Li at 2.21 Å and 4 Ca (1 at 2.30, 2 at 2.47 and 1 at 2.70 Å). The shortest Li–Os distance is 2.68 Å, Ca–Os 3.10 Å, Li–Ca 3.28 Å and Ca–Ca 3.46 Å.", "Formation energy: −2.418 eV per atom, from bcc Li (space group Im-3m), fcc Ca (space group Fm-3m), hcp Os (space group P6_3/mmc) and O₂ molecules.", "Magnetism: antiferromagnetic, with no net moment. Spins are opposed in all of the Os–Os pairs at 5.36 Å and in all at 5.61 Å. The spins form alternating (101) layers, 3.2 Å apart. The moments within atomic spheres, whose radii are about 0.4 of each atom's shortest bond and so grow with it, are Os ±1.18, O ±0.11 μB.", "This is the lowest state found from seven collinear starts. On the structure relaxed from parallel spins, rougher runs with fewer k-points give the states these energies in meV per Os, by the share of Os–Os pairs that are opposed: this order (all at 5.37 Å, all at 5.61 Å and none at 6.41 Å), −94; all at 5.37 Å, 1/3 at 5.61 Å and 2/3 at 6.41 Å, −68; half at 5.37 Å, half at 5.61 Å and all at 6.41 Å, −61; half at 5.37 Å, half at 5.61 Å and 1/3 at 6.41 Å, −54; parallel, 0. With each relaxed and with the full k-points, this state lies 96 meV per Os below parallel spins. The list leaves out further states, from −45 up. In the list, the state at 0 is a metal.", "Band gap (vdW-DF-cx): 0.70 eV, direct, at the zone-boundary point k = (0.5, 0, 0.5). Here k is in the reciprocal axes of the conventional cell."]}, "run_times": {"this_calculation": ["The learned potential PET-MAD, first guess at the structure, which DFT may not use (22 atoms): 15 s on 4 vCPUs (Intel Xeon).", "VASP, vdW-DF-cx single point, 12 runs: from 44 s (22 atoms, 54 k-points, light settings) to 8.3 min (44 atoms, 32 k-points, spin-polarised, light settings) on 32 vCPUs, summing to 43 min.", "The learned potential PET-OMat, finite-difference Hessian to precondition DFT's relaxation, 2 runs (22 atoms): 15 s each on 4 vCPUs (AMD EPYC).", "VASP, vdW-DF-cx relaxation, 2 runs (22 atoms, spin-polarised, 3 steps): 4.7 min (54 k-points) and 7.2 min (108 k-points) on 32 vCPUs (AMD EPYC).", "VASP, vdW-DF-cx single point with band energies (22 atoms, 108 k-points, bands at 230 k-points, spin-polarised): 13 min on 32 vCPUs (Intel Xeon).", "Together these used 37 vCPU-hours."]}}